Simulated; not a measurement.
{"title": "Electromigration barriers: the Si vacancy on NiSi(101)", "crystal": {"formula": "NiSi", "structure": "MnP type", "space group": "Pnma (62)", "r²SCAN conventional cell's edges in Å, and its angles": [5.111, 3.344, 5.57, 90.0, 90.0, 90.0]}, "face": "A bare cut whose top atoms have shifted to the lowest form that was found within its own cell, 0.12 J/m² under the relaxed ideal cut in r²SCAN. The learned potentials PET-MAD and PET-OMat proposed such forms, and DFT relaxed their lowest few. Such a form can have a whole layer shifted, or two atoms exchanged. There was no search for a wider reconstruction or for segregation. It has Si outermost. The face was chosen before that search, among relaxed ideal cuts. Of this plane's 4 cuts this was the lowest in r²SCAN, at the exact composition. Those cuts are all between whole layers. A face with only part of its top layer wasn't among them, and can be lower.", "method": "Plane-wave PAW DFT, in a periodic slab of 80 atoms, 8.1 Å thick, with its lowest layers held, about 15 Å of vacuum and a dipole correction, at the perfect crystal's lattice at 0 K, with no spin–orbit coupling or zero-point energy. The learned potential PET-MAD proposed the starting structures, and gives none of the values. Structures and vibrations are r²SCAN's, without spin, with 0.25 eV of Gaussian smearing and k-points about 0.23 Å⁻¹ apart. Energies are single points on an interpolated mesh that is twice as fine, extrapolated from 0.15 eV of smearing to none, each with a search for lower electronic and magnetic states at 0.31 Å⁻¹. PBEsol and RPBE take those structures, scaled to their own volumes of the crystal. The smooth cutoff's middle is 480 eV in r²SCAN and 360 eV in the others. The vibrations of form 2 were run separately, in 5 minutes on an H100, and aren't among its listed runs.", "lab_check": "This method missed its lab check. The main method differed from 11 measured barriers of a metal's own adatom, on faces of Al, Cu, Ir, Rh and W, by 22% on average (9 too high), and gave no value for 1 more. Our limit for passing is 20%. Vacancies, formation energies and compounds' faces are unchecked.", "our_tests": "In r²SCAN, on pure metals, larger slabs moved 47 defects' easiest barriers on average by 5% of their mean size (0.29 eV at most, and 8 by over 10%), their formation energies by 10% (0.22 eV, and 22), and 39 activation energies by 4% (0.28 eV, and 7). Denser k-points moved barriers and activation energies by under 1% on average, and δD's prefactor by up to twofold. Compounds' faces weren't tested so. A search can miss a lower form or route. ", "about": "As this defect travels it carries 1 Si atom the other way. A migration barrier is the highest saddle of the lowest route found on which the defect advances without end, over the lowest form that has the same atoms, which needn't lie on that route. How much it carries depends on its number too, so the activation energy adds its formation energy, with atoms taken from or given to the bulk. That is an effective energy at 300 °C, with the chemical potentials that the bulk's single defects set at the exact composition. δD is its number per area in equilibrium, with its vibrations' entropy, times its diffusion coefficient and an atom's volume, on a terrace with no steps or thermal expansion. Neither δD nor the activation energy is given where it forms for under 0.15 eV in this slab, since a face with so cheap a defect wouldn't stay in this form. Rates are from classical harmonic transition-state theory, with the forms in equilibrium with each other, and are poor for barriers under about 0.15 eV. All methods use r²SCAN's vibrations of all the free atoms, in which any mode under 0.8 THz counts as that, but for a saddle's unstable one. Diffusion is that of a walk on the listed hops. A hop with no prefactor of its own takes that of r²SCAN's limiting one, and a form with no vibrations of its own takes the entropy of r²SCAN's lowest. The walk's count of parallel paths can be threefold off. The temperatures stand for a working chip, an accelerated test and the hottest step in making its wiring, at zero pressure. The current's force isn't calculated here. Lengths are in Å, volumes in Å³, charges in e and moments in μB. Bader charges are rough, and are left out where the program found their basins unstable.", "search": {"about": "The potential tried hops of near atoms of either element into an empty site, and of two in a chain where one alone fell back. The defect had to stay within about 5 Å across, with at most three further misplaced atoms or empty sites, and no deeper than 1.6 Å. It sought no saddle over 7 eV. r²SCAN screened the likely hops by single points, and refined the lowest routes by climbing-image elastic bands.", "on the potential": {"forms": 17, "elastic bands": 100}, "in r²SCAN": {"single points": 30, "relaxations": 6, "elastic bands": 7}}, "effective formation energy of its lowest form, eV": {"RPBE": 0.5}, "supercell": [[6.6881, -7.5596, 0.0], [6.6881, 7.5596, 0.0], [0.0, 0.0, 23.0]], "top layers of the clean face, in r²SCAN": {"Si": {"mean Bader charge": 0.35}, "Ni": {"mean Bader charge": -0.43}}, "forms, with energies over each method's lowest": [{"form": 1, "energy, eV": {"r²SCAN": 0.0, "PBEsol": 0.0, "RPBE": 0.0}, "in r²SCAN": {"parts": [{"part": "Si vacancy", "site's depth under the top": 0.0, "neighbours": {"Si": "1 at 2.19", "Ni": "1 at 2.24, 2 at 2.59, 2 at 2.71"}, "neighbours in the perfect cell": {"Ni": "1 at 2.26, 2 at 2.39, 2 at 2.66", "Si": "1 at 2.45"}, "neighbours' mean Bader charges": {"Si": 0.51, "Ni": -0.37}}], "structure": {"elements, in order": "Si16Ni16Si23Ni24", "positions": [[9.1962, -0.3729, 6.7134], [9.1962, -3.4689, 7.3408], [7.5241, -5.3883, 8.06], [7.5241, -0.9247, 8.6874], [12.5402, -0.3729, 6.7134], [5.8521, 4.0907, 7.3408], [4.1801, 2.1713, 8.06], [10.8682, -0.9247, 8.6874], [2.508, -0.3729, 6.7134], [9.1962, 4.0907, 7.3408], [7.5241, 2.1713, 8.06], [0.836, -0.9247, 8.6874], [5.8521, -0.3729, 6.7134], [5.8521, -3.4689, 7.3408], [10.8682, 2.1713, 8.06], [4.1801, -0.9247, 8.6874], [2.508, 1.8808, 6.5], [7.5241, -1.9521, 6.5578], [2.508, 0.6545, 8.843], [7.5241, -3.1784, 8.9008], [5.8521, 1.8808, 6.5], [10.8682, -1.9521, 6.5578], [5.8521, 0.6545, 8.843], [4.1801, 4.3812, 8.9008], [9.1962, 1.8808, 6.5], [7.5241, 5.6075, 6.5578], [9.1962, 0.6545, 8.843], [7.5241, 4.3812, 8.9008], [5.8521, -5.6788, 6.5], [4.1801, -1.9521, 6.5578], [12.5402, 0.6545, 8.843], [4.1801, -3.1784, 8.9008], [9.1787, -3.842, 10.5012], [2.5108, 0.6454, 11.1418], [7.5241, -1.3721, 11.879], [7.5245, -4.3216, 12.6128], [2.5479, 0.2277, 14.1882], [5.8617, 3.7394, 10.453], [5.8936, 0.5877, 11.0932], [10.8658, -1.2753, 11.8296], [4.2459, 3.1125, 12.3239], [5.8998, 0.2831, 14.2721], [4.1928, 4.1453, 14.5299], [9.1864, 3.7398, 10.453], [9.1547, 0.5876, 11.0928], [7.5237, 6.3089, 11.88], [7.524, 3.1417, 12.3728], [9.1486, 0.2833, 14.2729], [7.5239, 4.1243, 14.6327], [5.8695, -3.8422, 10.5012], [12.5375, 0.6457, 11.1421], [4.1826, -1.2758, 11.8296], [4.1136, -4.4463, 12.3242], [12.4995, 0.2293, 14.1874], [4.1676, -3.4144, 14.5308], [9.1897, -1.5973, 10.2687], [7.5243, -5.4108, 10.3556], [9.2828, -2.8437, 12.6235], [0.8365, 0.9665, 12.7218], [2.671, 2.4805, 13.8359], [7.5239, -1.2468, 14.0508], [5.8708, 5.9973, 10.2938], [4.1894, 2.1179, 10.2963], [5.8501, 4.7505, 12.6269], [4.263, 0.8909, 12.642], [5.8553, 2.5588, 13.936], [10.8054, -1.2433, 14.0366], [2.4892, -1.5621, 10.2938], [7.5243, 2.1378, 10.2951], [2.5092, -2.8085, 12.6268], [7.5246, 0.9274, 12.6526], [9.1925, 2.5593, 13.9364], [7.5225, 6.3223, 14.0707], [5.8586, -1.5975, 10.2686], [10.8584, 2.1182, 10.2964], [5.7661, -2.8438, 12.6234], [10.7843, 0.8916, 12.6418], [5.6893, -5.0785, 13.8352], [4.2437, -1.2435, 14.0366]]}}}, {"form": 2, "energy, eV": {"r²SCAN": 0.12, "PBEsol": 0.15, "RPBE": 0.16}, "in r²SCAN": {"parts": [{"part": "Si vacancy", "site's depth under the top": 0.0}], "other atoms far off any site, with that distance": [["Si", 1.72]], "its vibrations' entropy over form 1's, in k": -1.2, "its share of these defects at 300 °C": 0.02}}, {"form": 3, "energy, eV": {"r²SCAN": 0.25, "PBEsol": 0.21, "RPBE": 0.22}, "in r²SCAN": {"parts": [{"part": "Si vacancy", "site's depth under the top": 0.0}], "other atoms far off any site, with that distance": [["Si", 1.34]]}}, {"form": 4, "energy, eV": {"r²SCAN": 0.95, "PBEsol": 0.95, "RPBE": 0.85}, "in r²SCAN": {"parts": [{"part": "Si vacancy", "site's depth under the top": 0.3}], "other atoms far off any site, with that distance": [["Si", 1.66], ["Si", 1.6]]}}, {"form": 5, "energy, eV": {"r²SCAN": 1.06, "PBEsol": 1.12, "RPBE": 0.92}, "in r²SCAN": {"parts": [{"part": "Si vacancy", "site's depth under the top": 0.3}], "other atoms far off any site, with that distance": [["Si", 1.39]]}}], "hops, with energies likewise": [{"hop": 1, "from form": 1, "to form": 2, "moves": ["Si goes 1.75 Å, from Si's site to off the sites"], "saddle, eV": {"r²SCAN": 0.26, "PBEsol": 0.28, "RPBE": 0.26}, "r²SCAN Vineyard prefactor from form 1, THz": 1.1}, {"hop": 2, "from form": 3, "to form": 1, "moves": ["Si goes 1.35 Å, from off the sites to Si's site"], "saddle, eV": {"r²SCAN": 0.3, "PBEsol": 0.26, "RPBE": 0.26}}, {"hop": 3, "from form": 5, "to form": 4, "moves": ["Si goes 1.68 Å, from Si's site to off the sites"], "saddle, eV": {"r²SCAN": 1.26, "PBEsol": 1.26, "RPBE": 1.11}}, {"hop": 4, "from form": 3, "to form": 4, "moves": ["Si goes 3.15 Å, from Si's site to off the sites"], "saddle, eV": {"r²SCAN": 1.33, "PBEsol": 1.34, "RPBE": 1.22}}, {"hop": 5, "from form": 2, "to form": 5, "moves": ["Si goes 4.38 Å, from Si's site to Si's site"], "saddle, eV": {"r²SCAN": 1.7, "PBEsol": 1.82, "RPBE": 1.55}, "r²SCAN Vineyard prefactor from form 1, THz": 1.5}], "directions": {"along [010]": {"the hops in one period of r²SCAN's route, each in some orientation and sense": [1, 1], "limiting hop": {"r²SCAN": 1, "PBEsol": 1, "RPBE": 1}, "migration barrier, eV": {"r²SCAN": 0.26, "PBEsol": 0.28, "RPBE": 0.26, "spread": "0.01 eV, or 5% of their mean size"}, "activation energy, with its formation, eV": {"r²SCAN": 0.91, "PBEsol": 0.97, "RPBE": 0.76, "spread": "0.21 eV, or 24% of their mean size"}, "rates": {"r²SCAN unstable mode, i THz": 2.3, "r²SCAN Vineyard prefactor from form 1, in the fixed cell, THz": 1.1, "log10 of the passages over one such saddle each way, per second, over the number of defects in the lowest form": {"100 °C": {"r²SCAN": 8.5, "PBEsol": 8.3, "RPBE": 8.5, "spread": 0.2}, "300 °C": {"r²SCAN": 9.7, "PBEsol": 9.6, "RPBE": 9.7, "spread": 0.1}, "400 °C": {"r²SCAN": 10.1, "PBEsol": 10.0, "RPBE": 10.1, "spread": 0.1}}}, "log10 of the defect's own diffusion coefficient at 300 °C, in cm²/s": {"r²SCAN": -5.6, "PBEsol": -5.7, "RPBE": -5.5}, "log10 of δD, in cm³/s": {"100 °C": {"r²SCAN": -24.7, "PBEsol": -25.5, "RPBE": -22.7, "spread": 2.8}, "300 °C": {"r²SCAN": -20.4, "PBEsol": -20.9, "RPBE": -19.1, "spread": 1.8}, "400 °C": {"r²SCAN": -19.2, "PBEsol": -19.6, "RPBE": -18.1, "spread": 1.5}}, "limiting saddle, in r²SCAN": {"moving atoms": [{"element": "Si", "off the straight line": 0.04, "neighbours": {"Ni": "1 at 2.19, 1 at 2.21, 1 at 2.33", "Si": "1 at 2.65"}, "Bader charge": 0.37}], "structure": {"elements, in order": "Si16Ni16Si23Ni24", "positions": [[9.1962, -0.3729, 6.7134], [9.1962, -3.4689, 7.3408], [7.5241, -5.3883, 8.06], [7.5241, -0.9247, 8.6874], [12.5402, -0.3729, 6.7134], [5.8521, 4.0907, 7.3408], [4.1801, 2.1713, 8.06], [10.8682, -0.9247, 8.6874], [2.508, -0.3729, 6.7134], [9.1962, 4.0907, 7.3408], [7.5241, 2.1713, 8.06], [0.836, -0.9247, 8.6874], [5.8521, -0.3729, 6.7134], [5.8521, -3.4689, 7.3408], [10.8682, 2.1713, 8.06], [4.1801, -0.9247, 8.6874], [2.508, 1.8808, 6.5], [7.5241, -1.9521, 6.5578], [2.508, 0.6545, 8.843], [7.5241, -3.1784, 8.9008], [5.8521, 1.8808, 6.5], [10.8682, -1.9521, 6.5578], [5.8521, 0.6545, 8.843], [4.1801, 4.3812, 8.9008], [9.1962, 1.8808, 6.5], [7.5241, 5.6075, 6.5578], [9.1962, 0.6545, 8.843], [7.5241, 4.3812, 8.9008], [5.8521, -5.6788, 6.5], [4.1801, -1.9521, 6.5578], [12.5402, 0.6545, 8.843], [4.1801, -3.1784, 8.9008], [9.1988, -3.8663, 10.4854], [2.5195, 0.6703, 11.1644], [7.5149, -1.3685, 11.8603], [7.4532, -4.3385, 12.5572], [2.5277, 0.2911, 14.2035], [5.8488, 3.7454, 10.4919], [5.9088, 0.5973, 11.1136], [10.8722, -1.3168, 11.8392], [4.2884, 3.1512, 12.4933], [6.0025, 0.0832, 14.1276], [3.3737, 4.3287, 14.6895], [9.1914, 3.743, 10.4341], [9.185, 0.5624, 11.0588], [7.5239, 6.3221, 11.8632], [7.5645, 3.1273, 12.3422], [9.1839, 0.4409, 14.4186], [7.5351, 4.1475, 14.5819], [5.8622, -3.8306, 10.4894], [12.515, 0.6331, 11.1332], [4.1758, -1.2524, 11.8333], [4.1112, -4.4474, 12.3225], [12.4575, 0.1372, 14.127], [4.1692, -3.4132, 14.5399], [9.196, -1.6157, 10.2503], [7.5148, -5.4116, 10.3506], [9.2213, -2.8451, 12.5526], [0.7925, 0.9512, 12.7043], [2.5451, 2.48, 13.7962], [7.8497, -1.2707, 14.0346], [5.8675, 5.9898, 10.287], [4.2068, 2.1374, 10.3381], [5.9158, 4.7478, 12.6775], [4.281, 0.9037, 12.6762], [6.0317, 2.4375, 13.8665], [10.6326, -1.2198, 14.0414], [2.4953, -1.5521, 10.2945], [7.5216, 2.1363, 10.2905], [2.5102, -2.8066, 12.607], [7.6167, 0.8963, 12.6245], [9.1888, 2.6109, 13.9528], [7.5792, 6.3269, 14.0585], [5.8447, -1.5876, 10.267], [10.8626, 2.1213, 10.2917], [5.7391, -2.8276, 12.6355], [10.7621, 0.8889, 12.6295], [5.665, -5.1087, 13.8342], [4.1636, -1.243, 14.0407]]}}}, "across [010]": {"the hops in one period of r²SCAN's route, each in some orientation and sense": [5, 3, 4, 2, 1], "limiting hop": {"r²SCAN": 5, "PBEsol": 5, "RPBE": 5}, "migration barrier, eV": {"r²SCAN": 1.7, "PBEsol": 1.82, "RPBE": 1.55, "spread": "0.27 eV, or 16% of their mean size"}, "activation energy, with its formation, eV": {"r²SCAN": 2.35, "PBEsol": 2.51, "RPBE": 2.05, "spread": "0.46 eV, or 20% of their mean size"}, "rates": {"r²SCAN unstable mode, i THz": 2.7, "r²SCAN Vineyard prefactor from form 1, in the fixed cell, THz": 1.5, "log10 of the passages over one such saddle each way, per second, over the number of defects in the lowest form": {"100 °C": {"r²SCAN": -10.9, "PBEsol": -12.4, "RPBE": -8.7, "spread": 3.7}, "300 °C": {"r²SCAN": -2.8, "PBEsol": -3.8, "RPBE": -1.4, "spread": 2.4}, "400 °C": {"r²SCAN": -0.6, "PBEsol": -1.4, "RPBE": 0.6, "spread": 2.0}}}, "log10 of the defect's own diffusion coefficient at 300 °C, in cm²/s": {"r²SCAN": -16.8, "PBEsol": -17.8, "RPBE": -15.4}, "log10 of δD, in cm³/s": {"100 °C": {"r²SCAN": -42.7, "PBEsol": -44.8, "RPBE": -38.6, "spread": 6.2}, "300 °C": {"r²SCAN": -31.6, "PBEsol": -33.0, "RPBE": -28.9, "spread": 4.1}, "400 °C": {"r²SCAN": -28.5, "PBEsol": -29.7, "RPBE": -26.3, "spread": 3.4}}, "limiting saddle, in r²SCAN": {"moving atoms": [{"element": "Si", "off the straight line": 0.76, "neighbours": {"Ni": "1 at 2.17, 1 at 2.31", "Si": "1 at 2.34, 1 at 2.61"}, "Bader charge": 0.36}], "structure": {"elements, in order": "Si16Ni16Si23Ni24", "positions": [[9.1962, -0.3729, 6.7134], [9.1962, -3.4689, 7.3408], [7.5241, -5.3883, 8.06], [7.5241, -0.9247, 8.6874], [12.5402, -0.3729, 6.7134], [5.8521, 4.0907, 7.3408], [4.1801, 2.1713, 8.06], [10.8682, -0.9247, 8.6874], [2.508, -0.3729, 6.7134], [9.1962, 4.0907, 7.3408], [7.5241, 2.1713, 8.06], [0.836, -0.9247, 8.6874], [5.8521, -0.3729, 6.7134], [5.8521, -3.4689, 7.3408], [10.8682, 2.1713, 8.06], [4.1801, -0.9247, 8.6874], [2.508, 1.8808, 6.5], [7.5241, -1.9521, 6.5578], [2.508, 0.6545, 8.843], [7.5241, -3.1784, 8.9008], [5.8521, 1.8808, 6.5], [10.8682, -1.9521, 6.5578], [5.8521, 0.6545, 8.843], [4.1801, 4.3812, 8.9008], [9.1962, 1.8808, 6.5], [7.5241, 5.6075, 6.5578], [9.1962, 0.6545, 8.843], [7.5241, 4.3812, 8.9008], [5.8521, -5.6788, 6.5], [4.1801, -1.9521, 6.5578], [12.5402, 0.6545, 8.843], [4.1801, -3.1784, 8.9008], [9.2043, -3.8739, 10.4727], [2.5022, 0.6894, 11.1517], [7.5078, -1.36, 11.848], [7.3669, -4.3706, 12.4907], [2.4816, 0.3774, 14.2047], [5.8569, 3.7371, 10.4964], [5.881, 0.6181, 11.123], [10.9236, -1.3537, 11.916], [4.2868, 3.2291, 12.5418], [5.9094, 0.0625, 14.1245], [2.4422, 4.5863, 14.8429], [9.1991, 3.7304, 10.416], [9.2082, 0.5524, 11.0827], [7.5144, 6.3425, 11.8591], [7.6134, 3.0803, 12.3203], [9.232, 0.4087, 14.3204], [7.5255, 4.1109, 14.5387], [5.8392, -3.8142, 10.4728], [12.5091, 0.6185, 11.1712], [4.1509, -1.2155, 11.828], [4.1266, -4.4656, 12.3035], [14.0293, 3.1019, 15.0963], [4.0524, -3.3588, 14.557], [9.2222, -1.615, 10.2636], [7.4915, -5.4062, 10.334], [9.1673, -2.8688, 12.5165], [0.8082, 0.9459, 12.6719], [2.4925, 2.535, 13.8226], [7.7666, -1.2742, 14.0735], [5.8626, 5.9801, 10.2765], [4.2134, 2.1477, 10.341], [6.0192, 4.7257, 12.6584], [4.23, 0.962, 12.6907], [6.0513, 2.4156, 13.8397], [10.4776, -1.3698, 14.0896], [2.487, -1.5444, 10.2823], [7.5237, 2.108, 10.2854], [2.5361, -2.8361, 12.5509], [7.6002, 0.8516, 12.6476], [9.2175, 2.578, 13.9335], [7.7734, 6.2406, 14.0132], [5.832, -1.5677, 10.2679], [10.8732, 2.1038, 10.2809], [5.7024, -2.7902, 12.6236], [10.7857, 0.8552, 12.65], [5.5536, -4.9762, 13.9788], [4.0396, -1.2149, 14.0376]]}}}}, "for reference, copper's vacancy on (111), calculated alike": {"migration barrier, eV": {"r²SCAN": 0.74, "PBEsol": 0.75, "RPBE": 0.63}, "activation energy, with its formation, eV": {"r²SCAN": 1.61, "PBEsol": 1.68, "RPBE": 1.35}}, "doubts": ["Some of these results are doubtful; see the notes after them."], "notes_on_the_results": {"doubts": ["The potential's search left paths untried or unsettled that might be lower across [010].", "In r²SCAN the Ni vacancy on (101) forms for under 0.15 eV, so in equilibrium this face wouldn't stay in this form.", "In r²SCAN the Si adatom on (101) forms for under 0.15 eV, so in equilibrium this face wouldn't stay in this form."]}, "run_times": ["r²SCAN relaxation of the crystal, and its stresses in each functional, in the DFT code (8 atoms): 118 s on 16 vCPUs (AMD EPYC).", "r²SCAN relaxation of the clean face in the DFT code (20 atoms): 9 s on 16 vCPUs (AMD EPYC).", "r²SCAN relaxation, 5 runs (79 to 80 atoms): 35 to 85 s each on 16 vCPUs (AMD EPYC, Intel Xeon).", "r²SCAN single point, with a search for lower electronic states, in the DFT code (80 atoms): 23 s on one H100.", "PBEsol single point, with a search for lower electronic states, in the DFT code (80 atoms): 20 s on one H100.", "RPBE single point, with a search for lower electronic states, in the DFT code (80 atoms): 14 s on one H100.", "r²SCAN vibrations in the DFT code (80 atoms): 65 s on one H100.", "search for forms and paths on a learned potential (79 atoms): 1,668 s on 16 vCPUs (AMD EPYC).", "r²SCAN single points on proposed structures in the DFT code, 4 runs (79 atoms): 15 to 36 s each on one H100.", "r²SCAN single points on proposed structures in the DFT code (79 atoms): 169 s on 16 vCPUs (AMD EPYC 9R45).", "r²SCAN climbing-image elastic band in the DFT code, 4 runs (79 atoms): 22 to 49 s each on one H100.", "r²SCAN relaxation, 2 runs (79 atoms): 14 to 16 s each on one H100.", "r²SCAN climbing-image elastic band in the DFT code, 3 runs (79 atoms): 636 to 858 s each on 16 vCPUs (AMD EPYC, Intel Xeon).", "r²SCAN single point, with a search for lower electronic states, in the DFT code, 10 runs (79 atoms): 252 to 563 s each on 16 vCPUs (AMD EPYC, AMD EPYC 9755, Intel Xeon, Intel Xeon 6975P-C).", "PBEsol single point, with a search for lower electronic states, in the DFT code, 10 runs (79 atoms): 101 to 333 s each on 16 vCPUs (AMD EPYC, Intel Xeon).", "RPBE single point, with a search for lower electronic states, in the DFT code, 10 runs (79 atoms): 90 to 209 s each on 16 vCPUs (AMD EPYC, AMD EPYC 9R45, Intel Xeon, Intel Xeon 6975P-C).", "r²SCAN vibrations, for some of the atoms, in the DFT code, 8 runs (79 atoms): 109 to 172 s each on one H100."]}